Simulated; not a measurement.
{"formula": "Sc4Mg5", "space_group": "I4/mmm", "property": "electric field gradients and quadrupole couplings", "method": {"name": "r²SCAN", "program": "dft", "known_error": "In our tests on 74 crystals, none a known magnet or with a U, 83 quadrupole couplings lay typically 10% from the measured ones, but small ones can be far off, and in four salts with nearly degenerate d orbitals Fe's Mössbauer splittings were mostly 1.6 to 3 times too large."}, "notes": ["The gradients are for atoms at rest. Vzz is the tensor's principal value of largest size. A coupling is the size of eQVzz/h, for the isotope's tabulated quadrupole moment Q (Stone, IAEA, INDC(NDS)-0833, 2021). A site's number counts its element's sites in the structure's order.", "The gradients are those of the magnetic state, whose order, uneven filling of the orbitals or slight distortion can give a site a gradient or an asymmetry that the structure's symmetry forbids. Where it makes a site's atoms differ, the largest is given. An NQR line leaves out the hyperfine field of that order, which would split it."], "caution": "Some of these results are doubtful; see the notes after them.", "structure": {"cell": {"a": 9.491, "c": 4.707}, "sites": [["Sc", "8i", 0.3328, 0, 0], ["Mg", "2a", 0, 0, 0], ["Mg", "8h", 0.3352, 0.3352, 0]], "relaxed_in": "r²SCAN", "starting_structure": "a calculated one from the Alexandria database"}, "values": {"sites": {"Sc": {"Vzz_1e21_V_per_m2": 1.41, "asymmetry": 0.64, "Vzz_axis": "at right angles to c (towards a neighbouring Mg)", "isotope": "45Sc", "quadrupole_coupling_size_MHz": 7.48, "highest_NQR_line_MHz": 1.53}, "Mg1": {"Vzz_1e21_V_per_m2": 0.59, "asymmetry": 0.0, "isotope": "25Mg", "quadrupole_coupling_size_MHz": 2.86, "highest_NQR_line_MHz": 0.857}, "Mg2": {"Vzz_1e21_V_per_m2": 0.68, "asymmetry": 0.18, "isotope": "25Mg", "quadrupole_coupling_size_MHz": 3.28, "highest_NQR_line_MHz": 0.977}}}, "ground_state": {"method": "r²SCAN", "program": "dft", "energy_above_hull_meV_per_atom": 12, "magnetic_order": "antiferromagnetic"}, "notes_on_the_results": {"notes": ["At Mg1 and Mg2, a coarser mesh of k-points may change the gradient by up to a quarter, or by 0.04 × 10²¹ V/m² where it is small.", "The remaining notes are on the crystal's structure and ground state.", "DFT often gives a metal weak moments that the real one lacks, so this one's may not be real."]}, "run_times": {"this_property": ["r²SCAN single point with electric field gradients, 2 runs (18 atoms, spin-polarised): 31 s (216 k-points) and 40 s (448 k-points) on 16 vCPUs (AMD EPYC)."]}}